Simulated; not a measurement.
{"material": "amorphous In₇₃Al₁₃Sn₈Ga₆ oxide", "nominal_atomic_percent": {"Al": 5.12, "Ga": 2.36, "In": 28.74, "O": 60.63, "Sn": 3.15}, "how_its_cells_were_made": "The learned potential PET-MAD-S 1.6 cooled 6 melts of about 100 atoms (starting temperature 2900 to 3600 K) at 64 to 79 K/ps, with its pressure corrected to DFT's, to 45% of their starting temperature, and then to 300 K in a few ps. VASP, in r²SCAN+rVV10 without spin, then relaxed each glass's atoms and volume at 0 K. Springs kept the hot anions from pairing. So fast a quench leaves more disorder than a real glass has, and the composition may really crystallise or unmix.", "cell": "Number 4 of 6. One cell's values scatter about the glass's.", "atoms_in_the_cell": {"Al": 5, "Ga": 3, "In": 28, "O": 60, "Sn": 3}, "structure": {"method": "A learned potential's quench, last relaxed in r²SCAN+rVV10 by our DFT code.", "cubic_cell_side_angstrom": 10.835, "positions_angstrom": {"Al": [[3.14, 7.61, 4.67], [8.11, 7.35, 5.16], [10.2, 5.24, 3.77], [5.73, 9.34, 4.68], [10.36, 1.39, 6.75]], "Ga": [[6.41, 5.82, 10.75], [2.23, 1.86, 1.34], [7.38, 4.75, 2.74]], "In": [[2.84, 4.46, 3.28], [5.7, 5.86, 5.2], [8.42, 1.45, 10.55], [7.11, 0.72, 7.15], [4.57, 0.31, 9.42], [10.64, 9.83, 0.92], [3.54, 7.92, 10.32], [9.58, 9.5, 8.16], [10.32, 4.12, 8.02], [2.67, 5.71, 7.3], [4.36, 10.48, 1.77], [1.98, 9.77, 7.33], [5.38, 4.11, 8.14], [2.67, 2.15, 6.48], [5.18, 8.37, 7.39], [5.3, 2.68, 0.75], [3.07, 4.8, 10.75], [8.55, 7.42, 2.28], [7.96, 6.48, 8.1], [10.54, 3.86, 0.72], [5.3, 2.01, 4.45], [7.98, 3.53, 5.63], [1.71, 10.39, 4.11], [0.15, 7.28, 6.18], [7.28, 9.15, 10.4], [0.33, 7.12, 9.79], [9.61, 10.18, 4.67], [7.31, 0.02, 2.79]], "O": [[5.51, 10.48, 7.73], [2.71, 0.2, 5.83], [9.09, 2.65, 7.09], [3.47, 2.91, 4.64], [9.7, 5.81, 9.0], [0.47, 9.31, 5.47], [10.02, 2.7, 9.73], [4.88, 6.15, 7.16], [3.87, 6.02, 4.33], [6.79, 8.04, 8.71], [0.55, 8.35, 8.06], [8.31, 10.41, 1.02], [7.15, 6.41, 3.64], [4.49, 3.56, 9.89], [3.49, 8.93, 8.52], [6.99, 4.97, 9.18], [2.25, 7.39, 6.15], [2.74, 0.54, 2.66], [4.2, 8.83, 5.32], [3.5, 3.31, 1.71], [2.79, 0.94, 8.46], [8.22, 8.87, 3.9], [0.84, 2.57, 7.5], [1.05, 5.61, 3.5], [0.2, 0.25, 8.07], [3.49, 3.83, 7.31], [6.49, 3.84, 4.13], [0.19, 1.31, 5.1], [6.25, 2.63, 6.64], [3.73, 1.06, 0.33], [2.25, 6.2, 9.31], [8.12, 10.76, 9.05], [3.0, 6.0, 1.65], [8.48, 1.17, 4.02], [1.68, 8.37, 0.38], [9.68, 8.7, 10.18], [5.08, 9.48, 10.83], [6.21, 0.18, 5.06], [5.72, 1.37, 2.44], [7.63, 5.58, 6.17], [10.47, 8.12, 2.15], [8.96, 7.92, 6.75], [9.66, 3.69, 4.36], [0.62, 5.3, 6.74], [6.47, 4.46, 1.21], [0.9, 2.9, 2.39], [5.72, 9.41, 2.91], [9.15, 5.24, 2.28], [4.72, 6.29, 10.37], [0.43, 5.79, 0.61], [9.67, 6.67, 4.59], [7.38, 7.27, 0.59], [6.5, 8.02, 5.64], [9.01, 0.07, 6.54], [1.64, 3.16, 10.6], [6.38, 1.53, 10.23], [9.13, 2.45, 1.51], [10.71, 10.81, 2.87], [2.3, 8.37, 3.33], [0.88, 0.67, 0.28]], "Sn": [[1.36, 7.06, 2.01], [1.1, 1.63, 9.36], [10.19, 1.97, 3.29]]}}, "density": {"method": "The volume that VASP's r²SCAN+rVV10 gave after the learned potential's quench.", "known_error": "It was 4% from the measured density (root mean square) in 45 oxide glasses and dense films.", "g_per_cm3": 6.36}, "thermal_conductivity": {"method": "Calculated by the harmonic theory of Allen and Feldman, in r²SCAN+rVV10 without spin, by our plane-wave PAW DFT code. That relaxed the cell's atoms again at its volume, to 0.003 eV/Å, and found its force constants by perturbation theory, at 500 eV and Γ. They were interpolated to 4×4×4 wavevectors, with the long-ranged forces of the Born charges. A mode's diffusivity sums its couplings to the others by the heat flux, and we gave that sum's delta function a Gaussian's standard deviation of 1.1 meV, which is four spacings of the lower half of the modes. The modes have Bose–Einstein statistics, and the structure is frozen at every temperature. Anharmonicity, the long free paths of sound waves, any electrons' heat and a film's interfaces are left out.", "known_error": "It usually reads low, and it failed its check on films. For about 55 bulk oxide glasses at room temperature, it gave a median 0.8 of the measured value, and 0.65 to 1.1 for eight in ten. About a quarter of those were measured as diffusivities, which we multiplied by our own heat capacities. For 19 oxide and nitride films the median was 0.8 too, but that range was 0.5 to 1.6, and it predicted the changes between one laboratory's films no better than assuming none. In–Zn and In–Ga–Zn oxides read 0.45 to 0.75, and no oxide of Hf or Zr could be checked. Other temperatures are nearly unchecked, and the cold values can be much lower still, as Si₃N₄'s was at 100 K.", "at_300_k_w_per_m_k": 0.759, "along_x_y_and_z_at_300_k_w_per_m_k": [0.727, 0.799, 0.751], "by_temperature_w_per_m_k": {"100 K": 0.424, "150 K": 0.558, "200 K": 0.651, "250 K": 0.715, "300 K": 0.759, "400 K": 0.813, "500 K": 0.842, "600 K": 0.859}}, "dielectric_response": {"method": "Perturbation theory in r²SCAN+rVV10 by our DFT code, on a shifted 2×2×2 mesh, with the ions' part from the harmonic modes at Γ. One soft mode can dominate that part in a cell.", "known_error": "These weren't themselves checked against measurements. In 356 oxide cells both constants were a median 2% above those of a method in VASP, whose static constant erred by about 25% against measured oxides. That one was 1.6 to 1.8 times too high for five of nine films with much La or Zr, and only 0.4 to 0.6 of the four highest measured constants, those of Nb₂O₅, SrTa₂O₆, LaLuO₃ and a bismuth borate.", "electronic_dielectric_constant": 4.21, "static_dielectric_constant": 14.3, "mean_born_charges_e": {"Al": 2.83, "Ga": 3.03, "In": 3.26, "O": -2.1, "Sn": 3.94}}, "run_times": ["r²SCAN+rVV10 relaxation, perturbation theory with a field and Allen–Feldman sums in our DFT code (99 atoms): 607 s on 16 vCPUs (AMD EPYC)."]}